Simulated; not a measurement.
{"fragment": "CH3CH(CH3)NH", "formula": "C3H8N", "face": "NiAl(110)", "about": "Part of a network of reactions for the thermal atomic layer deposition of NiAl on itself. The slab was cut from the crystal at rev-vdW-DF2's lattice (a = 2.881 Å), and is 6.2 Å thick, with its lowest 50% of atoms held and Al and Ni outermost. In rev-vdW-DF2 it had the lowest surface energy of 8 endings of 5 low-index faces that aren't polar, each in its smallest cell, at chemical potentials midway between those of the film's equilibria with its two neighbouring solids. In rev-vdW-DF2's tests of this slab with Cl, CO and an adatom, a finer k-mesh than the energies' moved an energy of adsorption by up to 0.02 eV (1.2%), a wider cell (where the site was the same) by 0.01 eV (1.1%), and more held layers by 0.04 eV (2.9%), where the percentages are of those energies' mean size.", "method": "Plane-wave PAW DFT. rev-vdW-DF2 made the structures and vibrations, from starts that learned potentials proposed, and r²SCAN+rVV10, optB88-vdW and RPBE are single points on those structures. optB88-vdW is close kin to rev-vdW-DF2, so their agreement shows little, and RPBE has no dispersion, so it binds large fragments too weakly. A star marks what is adsorbed. Each fragment is alone in its cell on a clean face, where a film that grows is crowded and rough. Energies are electronic, with no zero-point energy unless they say so. The slab is Al32Ni32, with its lowest 32 atoms held, in a cell of 0.94 nm² by 25 Å, with a dipole correction. Its k-mesh is 2×2 shifted for structures and 3×3 for energies, which are extrapolated from a Gaussian smearing of 0.2 eV. Each energy had a search for lower electronic states. rev-vdW-DF2's also tested for a magnet, and the other methods have spin only where it found one. Free molecules and solids were relaxed in rev-vdW-DF2 too, in cells and meshes of their own, and each method has one cutoff for them and the slab. Atoms count as bonded within 1.22 times the sum of their covalent radii plus 0.1 Å, and hollows of different stacking aren't told apart. Wavenumbers are with the slab held still, so by the reduced mass the stretch of a bond to one of its atoms is too low, by up to about half where that atom is much the lighter.", "search": "The learned potential PET-MAD relaxed 112 starts, which were made by docking it at random sites. It then tried 64 changes to the lowest. Another learned potential relaxed 144 more starts. DFT relaxed 5 of the proposed structures.", "known_errors": ["Against 9 binding energies of H, O and small molecules on Ru, Rh and Ir, derived from measurements, the mean absolute error was 0.33 eV (29% of the mean size) in rev-vdW-DF2, 0.49 (43%) in r²SCAN+rVV10, 0.33 (29%) in optB88-vdW and 0.29 (25%) in RPBE. In rev-vdW-DF2, all of them were too strong. RPBE's error is mostly that of NH₃ and two alkanes, which it binds too weakly or not at all. In rev-vdW-DF2, 7 differences between them of over 0.2 eV (0.61 on average) were 25% off, and 100% had the right sign. So rev-vdW-DF2 missed our pass mark (0.2 eV and 25%, with differences under 50% off and 85% right in sign). Trends between faces are barely tested. No measured case had a halogen, a precursor or a large ligand, or was on Mo or a compound.", "A random 75 early fragments were searched again, about three times as hard and from another seed. In rev-vdW-DF2 that found a state over 0.1 eV lower (3% of a mean formation energy) in 6 of them, by at most 0.8 eV. The larger ones among them had had about 50 to 65 starts on PET-MAD, where later ones have 112."], "first_starts_that_became_something_else_on_PET-MAD": {"CH3C(CH3)NH* + H*": 3}, "formation_energy_eV": {"reaction": "3 CH4(g) + NH3(g) → CH3CH(CH3)NH* + 3.5 H2(g)", "rev-vdW-DF2": 1.38, "r²SCAN+rVV10": 1.56, "optB88-vdW": 1.29, "RPBE": 2.74, "range": "1.45 eV, 83% of their mean size (0.27 eV without RPBE)", "signs": "agree"}, "in_rev-vdW-DF2": {"bonded": "N to 1 Al and 1 Ni", "bonds_to_the_slab_Å": {"N11–Al(s)": [1.93], "N11–Ni(s)": [2.05]}, "own_bonds_Å": {"C1–C5": 1.52, "C5–C7": 1.53, "C5–N11": 1.49}, "bader_charge_e": -0.67, "bader_charges_e": {"C1": 0.02, "C5": 0.34, "C7": 0.02, "N11": -1.32}, "work_function_eV": {"clean": 4.89, "with_it": 4.24}, "d_band_centre_of_the_bonded_atoms_when_clean_eV": -1.53, "largest_move_of_a_slab_atom_Å": 0.18, "wavenumbers_cm-1": "50 62 72 180 212 233 240 304 401 498 567 752 819 900 924 936 1056 1114 1138 1260 1282 1341 1346 1365 1425 1428 1441 1448 2813 2923 2927 2988 2993 3005 3010 3305", "poses_and_their_eV_above_it_on_the_structures_mesh": [["N to 1 Al and 1 Ni", 0.0], ["N to 2 Al", 0.02], ["N to 1 Al and 1 Ni", 0.05], ["N to 1 Al and 1 Ni", 0.21], ["N to 2 Al", 0.25]], "structure_Å": "C1 0.00 0.00 3.41; H2 -0.13 1.02 3.81; H3 -0.84 -0.21 2.73; H4 -0.05 -0.70 4.26; C5 1.33 -0.12 2.68; H6 1.42 -1.15 2.27; C7 2.53 0.10 3.61; H8 3.47 -0.05 3.07; H9 2.50 -0.61 4.46; H10 2.52 1.12 4.02; N11 1.40 0.81 1.53; H12 1.35 1.77 1.91; Al(s) 2.69 0.70 0.10; Ni(s) 0.09 0.73 -0.05"}, "run_times": ["a search for a fragment's poses with the learned potential PET-MAD (76 atoms): 428 s on 16 vCPUs (AMD EPYC).", "relaxations with a learned potential, and not DFT (76 atoms): 19 s on one shared H100.", "rev-vdW-DF2 relaxation of a slab, 6 runs (64 to 76 atoms): 23 to 152 s each on 16 vCPUs (AMD EPYC).", "rev-vdW-DF2 single point on a slab, with a search for lower electronic states, 4 runs (64 to 76 atoms): 12 to 234 s each on 16 vCPUs (AMD EPYC).", "r²SCAN+rVV10 single point on a slab, with a search for lower electronic states, 2 runs (64 to 76 atoms): 68 to 114 s each on 16 vCPUs (AMD EPYC).", "optB88-vdW single point on a slab, with a search for lower electronic states, 2 runs (64 to 76 atoms): 25 to 41 s each on 16 vCPUs (AMD EPYC).", "RPBE single point on a slab, with a search for lower electronic states, 2 runs (64 to 76 atoms): 17 to 27 s each on 16 vCPUs (AMD EPYC).", "rev-vdW-DF2 force constants of an adsorbate by finite differences in the DFT code, 2 runs (76 atoms): 426 to 495 s each on 16 vCPUs (AMD EPYC)."]}